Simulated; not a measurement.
{"formula": "Ba2LaGaSe5", "space_group": "P-1", "property": "electric field gradients and quadrupole couplings", "method": {"name": "r²SCAN+rVV10", "program": "dft", "known_error": "In our tests on 74 crystals, 83 quadrupole couplings of various elements lay typically 10% from the measured ones, and within 25% four times in five, though small ones can be far off."}, "notes": ["The gradients are for atoms at rest. Vzz is the tensor's principal value of largest size. A coupling is the size of eQVzz/h, for the isotope's tabulated quadrupole moment Q (Stone, IAEA, INDC(NDS)-0833, 2021). A site's number counts its element's sites in the structure's order.", "The remaining notes are on the crystal's structure and ground state.", "The gap in r²SCAN+rVV10 is typically 20 to 30% too narrow, by our tests."], "caution": "Some of these results are doubtful; see the notes after them.", "values": {"sites": {"Ba1": {"Vzz_1e21_V_per_m2": -4.93, "asymmetry": 0.59, "isotope": "137Ba", "quadrupole_coupling_size_MHz": 28.1, "highest_NQR_line_MHz": 14.9}, "Ba2": {"Vzz_1e21_V_per_m2": -6.85, "asymmetry": 0.74, "isotope": "137Ba", "quadrupole_coupling_size_MHz": 39.1, "highest_NQR_line_MHz": 21.3}, "La": {"Vzz_1e21_V_per_m2": 3.43, "asymmetry": 0.3, "isotope": "139La", "quadrupole_coupling_size_MHz": 17.1, "highest_NQR_line_MHz": 3.63}, "Ga": {"Vzz_1e21_V_per_m2": -4.09, "asymmetry": 0.91, "Vzz_axis": "towards a neighbouring Se", "isotope": "69Ga", "quadrupole_coupling_size_MHz": 16.9, "highest_NQR_line_MHz": 9.56}, "Se1": {"Vzz_1e21_V_per_m2": 23.2, "asymmetry": 0.08}, "Se2": {"Vzz_1e21_V_per_m2": 2.83, "asymmetry": 0.99}, "Se3": {"Vzz_1e21_V_per_m2": 18.0, "asymmetry": 0.19}, "Se4": {"Vzz_1e21_V_per_m2": 22.1, "asymmetry": 0.16}, "Se5": {"Vzz_1e21_V_per_m2": 22.6, "asymmetry": 0.09}}}, "structure": {"cell": {"a": 7.316, "b": 8.922, "c": 9.604, "alpha": 103.99, "beta": 102.88, "gamma": 107.94}, "sites": [["Ba", "2i", 0.1353, 0.4789, 0.2997], ["Ba", "2i", 0.1652, 0.9931, 0.298], ["La", "2i", 0.4962, 0.2338, 0.9959], ["Ga", "2i", 0.3006, 0.3687, 0.6837], ["Se", "2i", 0.0154, 0.7641, 0.51], ["Se", "2i", 0.1899, 0.9046, 0.9431], ["Se", "2i", 0.1958, 0.4018, 0.9154], ["Se", "2i", 0.479, 0.6437, 0.6794], ["Se", "2i", 0.488, 0.1878, 0.6737]], "relaxed_in": "r²SCAN+rVV10", "starting_structure": "a guess, made by putting other elements into another crystal's structure, and relaxing or resizing it with learned potentials"}, "ground_state": {"method": "r²SCAN+rVV10", "program": "dft", "energy_above_hull_meV_per_atom": 8, "magnetic_order": "none"}, "notes_on_the_results": {"notes": ["By Löwdin's projections, Ga's p orbital along the axis of Vzz holds 0.64 electrons, and the two across it 0.60 each on average. These counts move charge from anions to cations, so they compare only between sites with like neighbours, and to about 0.03 electron. In our tests an imbalance of under 0.2 electron followed the gradient poorly.", "Where the asymmetry is near 1, Vzz's sign and axis say little.", "The remaining notes are on the crystal's structure and ground state.", "The crystal lies 8 meV per atom above another structure of this formula, one from OQMD in space group Pnma."]}, "run_times": {"this_property": ["r²SCAN+rVV10 single point with electric field gradients (18 atoms, 80 k-points): 23 s on 16 vCPUs (AMD EPYC).", "r²SCAN+rVV10 single point (18 atoms, 80 k-points): 35 s on 16 vCPUs (AMD EPYC).", "Together these used 15 vCPU-minutes."]}}